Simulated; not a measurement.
{"formula": "GeSi", "space_group": "F-43m", "property": "point defect", "of": {"defect": "Ru on Si's site"}, "method": {"name": "r²SCAN supercell at one k-point, searched from several starting structures in PBEsol, corrected for its size, and set against HSE06's band edges, with the energies of the states that are stable or nearly so from a larger supercell of 128 atoms", "program": "VASP 6.6.1, with our DFT code for the band edges and the permittivity, and pydefect 0.10.1 for the correction", "known_error": "Twenty-nine levels of Ti to Cu, nearly all in tetrahedral semiconductors, were 0.2 eV from measured ones on average, but both in gaps of over 3.5 eV were 0.8 too high; formation energies were 0.5 eV off for Schottky and Frenkel pairs, nearly all in halides, and a like calculation of neutral oxygen vacancies was 0.8 eV off; those tests had no larger supercell and no 4d or 5d guest."}, "notes": ["Each charge's spin was chosen at a k-point that splits degenerate levels, and in PBEsol unless another came close there, so a higher one may be the true one. Only the nearest neighbours are listed, so longer bonds may be left out."], "caution": "Some of these results are doubtful; see the notes after them.", "structure": {"cell": {"a": 5.545}, "sites": [["Ge", "4a", 0, 0, 0], ["Si", "4c", 0.25, 0.25, 0.25]], "relaxed_in": "r²SCAN", "starting_structure": "a calculated one from the Materials Project"}, "values": {"host_band_gap_eV": 1.1, "stable_charges": [0, -1], "further_charges_may_be_stable": true, "transition_levels": [{"charges": "0/-1", "above_valence_band_eV": 0.96, "below_conduction_band_eV": 0.13}], "formation_energy_with_fermi_level_at_valence_band_top_eV": {"0": 2.97, "-1": 3.93, "-2": 5.3}, "formation_energy_with_fermi_level_in_mid_gap_eV": 2.97, "growth_for_these_energies": {"favours_the_defect": "most", "chemical_potentials_from_elements_at_0_K_eV": {"Ru": -1.7, "Si": 0.0}, "in_equilibrium_with": ["the phases into which the crystal would decompose, in its place", "elemental Si", "solid RuSi₂ from the Materials Project"]}, "unpaired_electrons": {"0": 0, "-1": 1}}, "ground_state": {"method": "r²SCAN", "program": "our DFT code", "energy_above_hull_meV_per_atom": 13, "magnetic_order": "none"}, "notes_on_the_results": {"notes": ["Charges from 0 to −4 were calculated, in a supercell of 54 atoms whose images lie 11.8 Å apart. There, at one mean-value k-point, away from Γ, VASP relaxed 19 defect structures with PBEsol, and then, with r²SCAN, the best at each charge that the defect held. A relaxation stops, often at its first step in the second functional, once it is predicted to gain under 4 meV more in the first or 8 meV in the second, and that gain is counted. One that runs out of steps may have up to 50 meV left. The size correction (after Kumagai and Oba) uses a static permittivity of 13.0.", "Aligned by the mean electrostatic potential, HSE06's valence-band top lies 0.20 eV below r²SCAN's, and its conduction-band bottom 0.13 eV above r²SCAN's, whose gap is 0.78 eV with the supercell's settings. Unless it is said below, a deep level stays put while those edges move, so its depth changes by that edge's shift.", "With r²SCAN, VASP also relaxed the states that are stable or nearly so in a larger supercell, of 128 atoms whose images lie 15.7 Å apart, and corrected them likewise. That changed their energies by +0.01 eV at 0, +0.10 eV at −1 and +0.17 eV at −2. The results include those changes, while the structures and any other state's energy are the first cell's. Counting from the valence-band top, the first cell alone gave (0/−1) at 0.88 eV.", "At a charge of −1, with one unpaired electron and 61% of the atoms' spin on one Ru, it has 4 Ge at 2.36 Å, where Si had 4 Ge at 2.40 Å. At a charge of 0, it has 4 Ge at 2.38 Å, where Si had 4 Ge at 2.40 Å.", "These energies put the crystal 13 meV per atom above its competing phases of other formulas, which is within the functional's error, so it is taken as level with them, which narrows the chemical potentials' range or fixes them.", "Where Ru has a partly filled d or f shell, its levels are less sure, since r²SCAN misplaces such a shell. No run was made at a positive charge, since the search stops where PBEsol shows no level of the defect's own for more holes, so such a state isn't ruled out.", "With the Fermi level at the valence-band top, the formation energy is 7.62 eV at a charge of −3 and 9.29 eV at −4. By these runs those charges are never stable, and in a larger cell the defect may not keep them.", "Another form of this crystal is 5 meV per atom lower, so this one may be unstable to a distortion that this supercell can't hold.", "The functionals r²SCAN and HSE06 agree that this defect can turn negative (an acceptor level), and that it is stable at a charge of 0 and −1. A level counts here however deep it is, and needn't dope the crystal. Further charges may be stable in each. The one level that can be compared is (0/−1): r²SCAN and HSE06 put it 87% and 93% of the way up their gaps, and differ by 6% of the gap. These results aren't independent: the hybrid starts from r²SCAN's structures and spins and tries no other charge, and r²SCAN takes HSE06's band edges. The defect wasn't calculated in DD-RSH-CAM.", "Across a series of dopants on Si's site in this crystal, r²SCAN, HSE06 and DD-RSH-CAM mostly agree on the trend of the levels that all three give as values. Among 7 dopants, 18 pairs of those levels have the same charges and lie at least 5% of the gap apart in some functional, and all three put 15 of these pairs in the same order. That leaves out any level that one of them doesn't settle, on which they may agree less. On whether a dopant can turn positive, negative, both or neither anywhere in the gap, they agree for 11 of the 14 whose stable charges all three give.", "The remaining notes are on the crystal's structure and ground state.", "At its size, the gap in r²SCAN is typically 20 to 40% too narrow, by our tests, and can be under half the real one."]}, "run_times": {"this_property": ["Our DFT code, r²SCAN single point (2 atoms, 6×6×6 k-mesh): 2 s on 4 vCPUs (AMD EPYC 9R05).", "Our DFT code, HSE06 single point with band energies (2 atoms, 7×7×7 k-mesh, bands at 3 k-points): 6 s on 16 vCPUs (AMD EPYC).", "Our DFT code, r²SCAN single point with band energies (2 atoms, 432 k-points, bands at 4 k-points): 3 s on 4 vCPUs (Intel Xeon 6975P-C).", "Our DFT code, r²SCAN DFPT Γ-point phonons, permittivity and Born charges with their ground state (2 atoms, 7×7×7 k-mesh, 10×10×10 k-mesh for the density and further k-points of its own for the field's response): 12 s on 4 vCPUs (Intel Xeon 6975P-C).", "pydefect, finite-size charge corrections, 22 runs: 2 s each on 4 vCPUs, summing to 44 s.", "Its runs, timed or not, include those on the perfect crystal, and any on an element, but not those behind its hull of competing phases."]}}